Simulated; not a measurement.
{"property": "core-level binding energies and their shifts (XPS)", "surface": "α-cristobalite SiO₂(101) with 4.9 single silanols per nm²", "species": "What this step leaves on the surface.", "step": "Oxidant's insertion, on α-cristobalite SiO₂(101) with 4.9 single silanols per nm²: first SiH(NMe₂)₃ binds at O–H and loses NMe₂ as HNMe₂; and in this step H₂O₂ puts one oxygen into the grafted atom's bond to H", "equation": "O–SiH(NMe₂)₂* + H₂O₂ → O–Si(NMe₂)₂(OH)* + H₂O", "notation": "A star marks what is bound to the surface. The atoms before a grafted atom count the surface's hydrogens that its ligands have taken, and it may be bonded to more. NMe₂ is dimethylamido.", "molecules": ["SiH(NMe₂)₃, tris(dimethylamino)silane (3DMAS)", "H₂O₂, hydrogen peroxide"], "structure_from": "r²SCAN+rVV10 in our DFT code relaxed it, after a search with a learned potential. In that functional the step's energy is -4.76 eV, where a negative one is downhill. That doesn't show that the step occurs, and the product may have lower forms.", "series": ["Core levels after a step on α-cristobalite SiO₂(101) with 4.9 single silanols per nm²: first SiH(NMe₂)₃ binds at O–H and loses NMe₂ as HNMe₂; and in this step a molecule puts one oxygen into the grafted atom's bond to H, changing the molecule"], "slab": "The slab was cut from the bulk crystal, with two sheets of tetrahedra. Its lowest layers are held at the bulk's places, and their cut bonds are capped with H. Its top was annealed with the learned potential PET-MAD-S 1.6, and r²SCAN+rVV10 then chose among several forms. Here its cell has 65 O, 33 Si, 28 H, 4 C and 2 N in all, on 1.63 nm², which makes 0.61 of the added species per nm².", "definition": "A binding energy is the energy that takes one electron out of that atom's core shell, with the other electrons relaxed and the nuclei held, as in the main line of an X-ray photoelectron spectrum (XPS). It counts from the clean face's vacuum level, with the substrate's own lines held where they are on the clean face, as spectra are aligned in practice. A measured spectrum counts from the sample's Fermi level, and so lies several eV lower, so it's the distances between the lines here, the substrate's included, that compare with one. A shift is this line less the other, so that a positive one is a higher binding energy. Its initial-state part is the change in the depth of the shell's Kohn–Sham level without a hole, and its final-state part is the rest, which is negative where the hole is better screened. Satellites, multiplets and vibrations are left out.", "method": "Plane-wave PAW DFT in VASP 6.6.1, in r²SCAN, HSE06 and PBEsol, all on that one structure, with a cutoff of 450 eV, real-space projectors, Gaussian smearing of 0.05 eV, the Γ point, and the Coulomb kernel cut off across the vacuum. The PAW files are O, Si_GW, H, C and N_GW. Each energy is the difference of two self-consistent total energies, with and without the hole (ΔSCF). The hole is spherical and has no spin, and the rest of the core is frozen. The runs have no spin. The electron leaves the slab. Our own classical correction turns the thin slab, with a hole in every cell, into a thick solid with one hole. It treats the hole as a charge in a layered dielectric (after Komsa and Pasquarello, Phys. Rev. Lett. 110, 095505, 2013), whose permittivity is the slab's own answer to a field in r²SCAN. With a hole the bands' fillings are held, with few or no empty bands, so VASP's warnings of too few bands and of their order are expected. The energy is minimised until a step gains under 3 meV, or for at most 16 steps (twice, if those still gain over 30), in PBEsol from the ground state's orbitals, and then in each other functional from the last one's. That aims at the state which grows out of the ground state, though where the hole pulls an empty level down, electrons can drift into it. Charges are Bader's, from critic2, and count the hole's own. They're only a rough guide to a shift, since a hole makes its atom's basin swell, and the border between two atoms of one element moves easily. So a species' gain of Bader electrons overstates what the hole draws from the slab, most of all where its atom is bonded to the surface. A bond here is a distance within about 0.4 Å of the sum of two covalent radii. For H that is 0.3 Å, so a line's fragment may be named without an H that bridges to the surface.", "scale": "The calculation gives only differences, so each functional is made to match one measured line of each element, which no shift depends on: Si 2p3/2 at 107.1 eV in SiH4 gas (our estimate from the 107.3 eV that Ozaki et al., 2016 give for Si 2p, which we take for the doublet's centre); O 1s at 539.9 eV in H2O gas (as given by Ozaki et al., 2016); N 1s at 405.52 eV in NH3 gas (as given by Jana and Herbert, 2023); C 1s at 290.84 eV in CH4 gas (as given by Wang and Chong, 2025).", "known_errors": "Our lab check was on OH, water and small molecules on oxides, half of them on TiO₂. r²SCAN missed 14 measured shifts between two lines of one element in one sample by 0.30 eV on average, or 11% of their mean size (HSE06 by 0.31 eV and PBEsol by 0.29 eV), and by 1.1 at most, and had the right sign in 14 of the 14 of 0.2 eV or more. It missed 4 distances between lines of unlike elements by 0.34 eV on average, or 0.16% (HSE06 by 0.26 eV and PBEsol by 0.53 eV), and by 0.5 at most. That met our own marks. It had no case like this one, with such a species on this sort of substrate, so these values' errors may be larger. On the molecules by which we chose the PAW files, r²SCAN's shifts differed on average from those of all-electron PySCF, whose whole core relaxes, by 0.18 eV for Si (7%; 6 molecules; 0.11 eV in the final-state part alone), 0.03 eV for O (2%; 8 molecules; 0.05 eV in the final-state part alone), 0.04 eV for N (1%; 8 molecules; 0.02 eV in the final-state part alone) and 0.05 eV for C (1%; 10 molecules; 0.03 eV in the final-state part alone). In tests on a few insulators and semiconductors, a line moved by 0.03 eV on average and 0.16 at most with the holes twice as far apart, at the same coverage (21 holes, in PBEsol); by 0.03 eV on average and 0.10 at most with a thicker slab (9 holes, in PBEsol); by 0.01 eV on average and 0.08 at most with a finer k-mesh (15 holes, in PBEsol); by 0.03 eV on average and 0.13 at most with a cutoff of 600 eV and exact projectors (9 holes, in r²SCAN). Between our thin slabs of one compound, the distance of the substrate's own lines from each other varies by up to about 0.4 eV (0.7 in SrTiO₃). No shift of a surface species from a free molecule was checked against measurements, and such a one also has the error of the face's vacuum level. The lines are for this coverage, and include the field of the species in the other cells. In three PBEsol tests outside metals, a quarter of the coverage moved a line by 0.14 to 0.37 eV, or 14 to 27% of the species' change to the vacuum level. A line also depends on its structure: bonds 0.02 Å shorter moved one molecule's Hf 4f by 0.22 eV.", "substrate": {"about": "Its own lines are of a hole on one atom near the clean slab's middle, which is only 4 Å under its outermost atoms, moved by their initial-state shifts to the mean of that element's atoms there.", "binding_energy_eV": {"Si 2p3/2": {"r²SCAN": 108.64, "HSE06": 108.69, "PBEsol": 108.4}, "O 1s": {"r²SCAN": 537.97, "HSE06": 537.95, "PBEsol": 537.94}}, "electronic_permittivity_in_the_slab's_middle_in_r²SCAN": 2.2, "change_of_the_vacuum_level_from_the_clean_face's_in_r²SCAN_eV": -0.64}, "lines": [{"line": "Si 2p3/2", "atom": "Si1", "which_is": "Si in C4H13N2OSi, bonded to O and 2 N, and to O of the surface", "atoms_like_it_with_itself": 1, "bond_lengths_ang": {"O": [1.65], "N": [1.69, 1.72], "surface O": [1.61]}, "height_over_the_clean_face's_outermost_heavy_atom_ang": 1.5, "binding_energy_eV": {"r²SCAN": 107.78, "HSE06": 107.82, "PBEsol": 107.6}, "shifts": [{"from": "the substrate's own line", "eV": {"r²SCAN": -0.87, "HSE06": -0.87, "PBEsol": -0.8}, "initial-state_part_in_r²SCAN_eV": -0.71, "final-state_part_in_r²SCAN_eV": -0.16}, {"from": "free SiH(NMe2)3's Si bonded to H and 3 N", "eV": {"r²SCAN": 1.61, "HSE06": 1.62, "PBEsol": 1.52}, "initial-state_part_in_r²SCAN_eV": 1.93, "final-state_part_in_r²SCAN_eV": -0.32}], "in_r²SCAN": {"bader_charge_without_and_with_the_hole_e": [3.15, 3.27], "species'_gain_of_bader_electrons_with_the_hole": 0.2, "correction_for_the_hole's_images_already_included_eV": 2.25}}, {"line": "O 1s", "atom": "O2", "which_is": "O in C4H13N2OSi, bonded to H and Si", "atoms_like_it_with_itself": 1, "bond_lengths_ang": {"H": [0.97], "Si": [1.65]}, "hydrogen_bonds": ["accepted from O, 1.65 Å from the H", "donated to O, 2.19 Å from the H"], "height_over_the_clean_face's_outermost_heavy_atom_ang": 1.3, "binding_energy_eV": {"r²SCAN": 538.54, "HSE06": 538.51, "PBEsol": 538.5}, "shifts": [{"from": "the substrate's own line", "eV": {"r²SCAN": 0.56, "HSE06": 0.56, "PBEsol": 0.56}, "initial-state_part_in_r²SCAN_eV": 0.26, "final-state_part_in_r²SCAN_eV": 0.3}, {"from": "free H2O2's O bonded to H and O", "eV": {"r²SCAN": -2.34, "HSE06": -2.39, "PBEsol": -2.47}, "initial-state_part_in_r²SCAN_eV": -0.78, "final-state_part_in_r²SCAN_eV": -1.56}], "in_r²SCAN": {"bader_charge_without_and_with_the_hole_e": [-1.49, null], "species'_gain_of_bader_electrons_with_the_hole": 0.12, "correction_for_the_hole's_images_already_included_eV": 2.22}}, {"line": "N 1s", "atom": "N3", "which_is": "N in C4H13N2OSi, bonded to 2 C and Si", "atoms_like_it_with_itself": 2, "bond_lengths_ang": {"C": [1.45, 1.45], "Si": [1.69]}, "height_over_the_clean_face's_outermost_heavy_atom_ang": 2.6, "binding_energy_eV": {"r²SCAN": 404.28, "HSE06": 404.33, "PBEsol": 404.42}, "shifts": [{"from": "free SiH(NMe2)3's N bonded to 2 C and Si", "eV": {"r²SCAN": 0.54, "HSE06": 0.54, "PBEsol": 0.51}, "initial-state_part_in_r²SCAN_eV": 0.96, "final-state_part_in_r²SCAN_eV": -0.42}], "in_r²SCAN": {"bader_charge_without_and_with_the_hole_e": [-1.58, -1.33], "species'_gain_of_bader_electrons_with_the_hole": 0.08, "range_of_the_like_atoms'_initial-state_shifts_from_this_one_eV": [0.0, 0.3], "correction_for_the_hole's_images_already_included_eV": 2.34}}, {"line": "C 1s", "atom": "C4", "which_is": "C in C4H13N2OSi, bonded to 3 H and N", "atoms_like_it_with_itself": 4, "bond_lengths_ang": {"H": [1.09, 1.09, 1.1], "N": [1.46]}, "height_over_the_clean_face's_outermost_heavy_atom_ang": 2.4, "binding_energy_eV": {"r²SCAN": 291.35, "HSE06": 291.37, "PBEsol": 291.31}, "shifts": [{"from": "free SiH(NMe2)3's C bonded to 3 H and N", "eV": {"r²SCAN": 0.22, "HSE06": 0.23, "PBEsol": 0.19}, "initial-state_part_in_r²SCAN_eV": 0.71, "final-state_part_in_r²SCAN_eV": -0.49}], "in_r²SCAN": {"bader_charge_without_and_with_the_hole_e": [0.31, -0.75], "species'_gain_of_bader_electrons_with_the_hole": 0.07, "range_of_the_like_atoms'_initial-state_shifts_from_this_one_eV": [-0.05, 0.24], "correction_for_the_hole's_images_already_included_eV": 2.31}}, {"line": "O 1s", "atom": "O5", "which_is": "surface O bonded to Si, and to Si of the species", "atoms_like_it_with_itself": 1, "bond_lengths_ang": {"Si": [1.6], "species Si": [1.61]}, "height_over_the_clean_face's_outermost_heavy_atom_ang": 0.1, "binding_energy_eV": {"r²SCAN": 537.87, "HSE06": 537.83, "PBEsol": 537.87}, "shifts": [{"from": "the substrate's own line", "eV": {"r²SCAN": -0.1, "HSE06": -0.12, "PBEsol": -0.08}, "initial-state_part_in_r²SCAN_eV": -0.1, "final-state_part_in_r²SCAN_eV": 0.0}], "in_r²SCAN": {"bader_charge_without_and_with_the_hole_e": [-1.64, -0.91], "correction_for_the_hole's_images_already_included_eV": 2.14}}], "agreement_of_the_functionals": {"shifts_whose_sign_they_agree_on": 6, "shifts_whose_sign_they_disagree_on": 0, "other_shifts_within_0.1_eV_of_zero_in_one_or_more": 1, "their_mean_span": "0.06 eV, or 7% of the shifts' mean size"}, "clean_face's_top_atoms'_binding_energies_in_r²SCAN_eV": ["O bonded to H and Si, 0.3 Å deep: 538.52", "Si bonded to 4 O, 1.4 Å deep: 108.74", "O bonded to 2 Si, 1.3 Å deep: 538.13", "Si bonded to 4 O, 1.8 Å deep: 108.64", "O bonded to 2 Si, 1.9 Å deep: 538.04", "Si bonded to 4 O, 2.3 Å deep: 108.73", "O bonded to 2 Si, 2.9 Å deep: 537.98", "Si bonded to 4 O, 2.9 Å deep: 108.63"], "structure": {"about": "In Å, with z along the outward normal. The atoms with lines are numbered, and the rest of the species and the slab's nearest atoms follow.", "cell_ang": [[12.857, 0.0, 0.0], [-2.052, 12.692, 0.0], [0.0, 0.0, 23.0]], "atoms": ["Si1 0.00 0.00 0.00", "O2 0.79 -1.44 -0.22", "N3 0.75 1.02 1.13", "C4 -1.99 -1.77 0.91", "O5 -0.08 0.81 -1.39", "H 1.73 -1.45 -0.41", "N -1.60 -0.43 0.46", "C -2.38 0.61 1.13", "H -1.42 -2.53 0.40", "H -3.05 -1.93 0.70", "H -1.85 -1.88 2.00", "H -3.44 0.46 0.95", "H -2.10 1.60 0.74", "H -2.21 0.61 2.21", "C 0.82 0.61 2.52", "C 1.56 2.19 0.82", "H 0.18 -0.26 2.69", "H 0.47 1.42 3.17", "H 1.84 0.35 2.82", "H 2.62 2.01 1.05", "H 1.47 2.45 -0.23", "H 1.23 3.05 1.42", "Si 0.09 1.40 -2.87", "H 0.13 -2.58 -1.21", "H -2.78 -0.14 -1.19", "O 3.45 -2.41 -1.38", "O -0.40 -3.22 -1.72", "O 1.34 2.42 -2.82", "O -1.26 2.21 -3.25", "O 0.29 0.23 -3.96", "O -3.51 0.20 -1.76", "H 3.58 -3.35 -1.24", "H -3.67 2.86 -1.31", "O 2.52 -0.90 -3.27", "Si 3.79 -1.80 -2.86"]}, "run_times": ["the ground state of a slab in VASP, in PBEsol and then r²SCAN and then HSE06, with its answer to a field (132 atoms): 1,579 s on 16 vCPUs (AMD EPYC).", "a core hole of a slab in VASP, in PBEsol and then r²SCAN and then HSE06, 5 runs (132 atoms): 704 to 1,085 s each on 16 vCPUs (AMD EPYC, Intel Xeon)."]}